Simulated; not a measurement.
{"formula": "LaTe3", "space_group": "Cmcm", "property": "one free layer's structure and bands, and the energy to peel it off the crystal", "method": {"name": "r²SCAN+rVV10", "program": "dft", "known_error": "In our tests its exfoliation energies lay within the wide scatter of measurements for three crystals and 35% under the one measurement for a fourth, and of gapless layers only graphene has been compared, whose work function it put 0.3 eV too low."}, "notes": ["The layer's values leave out spin–orbit coupling.", "The shortest contact between the crystal's layers is Te–Te.", "The layer was relaxed with about 14 Å of vacuum between its images, keeping its symmetry, and wasn't tested for distortions or unstable vibrations. Its cell is converged to about 0.3% by its stress, with any steps made between relaxations in fixed cells.", "The space group and the ground state are the bulk crystal's, as are the sizes of the errors in the later notes, though their warnings about the method hold for the layer too."], "values": {"exfoliation_energy_meV_per_Å2": 22.0, "exfoliation_energy_meV_per_atom": 53, "layer_band_gap_eV": 0.0, "layer_states_at_fermi_level_per_eV_per_atom": 0.2, "layer_work_function_eV": 5.22, "layer_magnetic_order": "none", "layer_thickness_between_outermost_nuclei_Å": 9.54, "layer_strain_when_freed_percent": {"least": -0.2, "greatest": 0.3}, "layer_spacing_in_the_crystal_Å": 13.31, "shortest_contact_between_layers_Å": 4.35}, "structure": {"free_layer": {"layer_group_in_its_standard_setting": "pmmn", "cell": {"a": 4.377, "b": 4.444, "gamma": 90.0}, "columns": ["element", "x", "y", "height_Å"], "atoms": [["La", 0.25, 0.25, -2.149], ["La", 0.75, 0.75, 2.149], ["Te", 0.75, 0.25, -4.772], ["Te", 0.25, 0.75, -4.766], ["Te", 0.75, 0.75, -1.215], ["Te", 0.25, 0.25, 1.215], ["Te", 0.75, 0.25, 4.766], ["Te", 0.25, 0.75, 4.772]], "relaxed_in": "r²SCAN+rVV10"}, "bulk_crystal": {"cell": {"a": 4.431, "b": 26.628, "c": 4.384}, "sites": [["La", "4c", 0, 0.1693, 0.25], ["Te", "4c", 0, 0.2956, 0.25], ["Te", "4c", 0, 0.5709, 0.25], ["Te", "4c", 0, 0.9295, 0.25]], "relaxed_in": "r²SCAN+rVV10", "starting_structure": "a calculated one from the Materials Project"}}, "ground_state": {"method": "r²SCAN+rVV10", "program": "dft", "energy_above_hull_meV_per_atom": 0, "magnetic_order": "none"}, "run_times": {"this_property": ["r²SCAN+rVV10 single point, 7 runs (8 atoms): from 33 s to 60 s (both of those: 845 k-points) on 16 vCPUs, summing to 5.1 min.", "r²SCAN+rVV10 single point, 2 runs (8 atoms, 169 k-points, cell with vacuum): 25 to 58 s each on 4 vCPUs.", "r²SCAN+rVV10 relaxation in a fixed cell, 4 runs (8 atoms, 169 k-points, cell with vacuum): from 27 s to 81 s (both of those: 4 steps) on 16 vCPUs, summing to 3.3 min.", "r²SCAN+rVV10 single point with band energies (8 atoms, 169 k-points, bands at 116 k-points, cell with vacuum): 39 s on 16 vCPUs (AMD EPYC).", "Together these used 2.5 vCPU-hours."]}}